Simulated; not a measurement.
{"formula": "Sr2AgIn3Al4", "space_group": "P-4m2", "property": "relaxed structure and formation energy", "method": {"name": "r²SCAN", "program": "dft", "known_error": "On alloys and other crystals with few anions or none in our tests, it missed measured formation enthalpies by 0.05 eV per atom and volumes by 1.5% on average. Its competing phases and elements may have used any of our builds. Put on one zero, their energies agreed within 0.13 meV per atom in nine of ten, but about one magnetic run in fifty ended in another state."}, "notes": ["A learned potential took the relaxation's first steps, and DFT finished it. No distortion of lower symmetry was looked for, except any that an order of spins or orbitals brings, so the crystal may be unstable against one.", "The hull is built from a list of measured and predicted phases of these elements, in the same method. Most of those were relaxed by a learned potential and then loosely by DFT, which in a few left the potential's cell as it was.", "In our tests the cohesive energies of 22 transition metals missed by 0.4 eV per atom on average, and a compound carries its elements' errors in proportion.", "The states at the Fermi level are averaged over about 0.1 eV.", "A label such as In1 counts that element's sites, in the structure's order.", "The formation energy is relative to fcc Sr (ferromagnetic in r²SCAN, unlike the real metal; the moments lower that metal by about 8 meV per Sr atom), fcc Ag, tetragonal In and fcc Al.", "Our list of phases has no other structure of this formula, so none was compared."], "values": {"formation_energy_eV_per_atom": -0.309, "energy_above_hull_meV_per_atom": 61, "cohesive_energy_eV_per_atom": 3.11, "band_gap_eV": 0.0, "states_at_fermi_level_per_eV_per_atom": 0.24, "unenhanced_sommerfeld_coefficient_mJ_per_K2_per_mol_of_atoms": 0.57, "density_g_per_cm3": 5.04, "volume_Å3_per_atom": 24.23, "magnetic_order": "none", "dimensions_of_bonding": 3, "is_polar": false, "nearest_neighbours_Å": {"In–Al": 2.71, "Ag–Al": 2.74, "Sr–Al": 3.48}, "neighbours": {"Sr": "8 Al (4 at 3.48 and 4 at 3.77 Å), 6 In (4 at 3.48 and 2 at 3.66 Å) and 2 Ag at 3.66 Å", "Ag": "4 Al at 2.74 Å, 4 In at 3.20 Å and 4 Sr at 3.66 Å [distorted cuboctahedron]", "In1": "4 Al at 2.74 Å, 4 Ag at 3.20 Å and 4 Sr at 3.66 Å [distorted cuboctahedron]", "In2": "5 Al (1 at 2.71 and 4 at 2.80 Å) and 4 Sr at 3.48 Å", "Al1 and Al2": "4 In at 2.80 Å, 4 Al at 3.20 Å and 4 Sr at 3.77 Å [distorted cuboctahedron]", "Al3": "3 In (1 at 2.71 and 2 at 2.74 Å), 2 Ag at 2.74 Å and 4 Sr at 3.48 Å"}, "lowest_mixture_of_other_formulas": [{"formula": "SrIn2", "space_group": "P6_3/mmc", "share_of_atoms": 0.45, "formation_energy_eV_per_atom": -0.621, "structure_is_from": "the Materials Project"}, {"formula": "SrAg2Al3", "space_group": "P6/mmm", "share_of_atoms": 0.3, "formation_energy_eV_per_atom": -0.302, "structure_is_from": "Alexandria"}, {"formula": "Al", "share_of_atoms": 0.25}], "energy_above_that_mixture_meV_per_atom": 61}, "structure": {"cell": {"a": 4.532, "c": 11.796}, "sites": [["Sr", "2g", 0, 0.5, 0.2442], ["Ag", "1a", 0, 0, 0], ["In", "1b", 0.5, 0.5, 0], ["In", "2g", 0, 0.5, 0.64], ["Al", "1c", 0.5, 0.5, 0.5], ["Al", "1d", 0, 0, 0.5], ["Al", "2g", 0, 0.5, 0.8699]], "relaxed_in": "r²SCAN", "before_relaxation": {"source": "a calculated one from the Alexandria database", "space_group": "P-4m2", "cell": {"a": 4.562, "c": 11.824}, "sites": [["Sr", "2g", 0, 0.5, 0.2445], ["Ag", "1a", 0, 0, 0], ["In", "1b", 0.5, 0.5, 0], ["In", "2g", 0, 0.5, 0.6407], ["Al", "1c", 0.5, 0.5, 0.5], ["Al", "1d", 0, 0, 0.5], ["Al", "2g", 0, 0.5, 0.8701]]}}, "notes_on_the_results": {"notes": ["No moments survive from a start with parallel spins.", "Its electrons could fill whole bands, but these overlap the next by at least 1.64 eV."]}, "run_times": {"relaxation_and_ground_state": ["The learned potential PET-MAD, first guess at the structure, which DFT may not use (10 atoms): 12 s on 4 vCPUs (Intel Xeon).", "r²SCAN single point, 4 runs (10 atoms): from 10 s (128 k-points, light settings) to 20 s (384 k-points) on 4 vCPUs (AMD EPYC), summing to 62 s.", "r²SCAN relaxation (10 atoms, 192 k-points, 5 steps): 9 s on 16 vCPUs (AMD EPYC).", "r²SCAN single point with band energies (10 atoms, 196 k-points, bands at 93 k-points): 12 s on 16 vCPUs (AMD EPYC).", "Together these used 11 vCPU-minutes."]}}